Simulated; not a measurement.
{"formula": "VBe2", "space_group": "P6_3/mmc", "property": "relaxed structure and formation energy", "method": {"name": "r²SCAN", "program": "dft", "known_error": "On magnetic metals in our tests, it missed measured formation enthalpies by 0.08 eV per atom and volumes by 2% on average. Its competing phases and elements may have used one too. Put on one zero, their energies agreed within 0.13 meV per atom in nine of ten, but about one magnetic run in fifty ended in another state."}, "notes": ["A learned potential took the relaxation's first steps, and DFT finished it. No distortion of lower symmetry was looked for, except any that an order of spins or orbitals brings, so the crystal may be unstable against one.", "The hull is built from a list of measured and predicted phases of these elements, in the same method. Most of those were relaxed by a learned potential and then loosely by DFT, which in a few left the potential's cell as it was.", "In our tests the cohesive energies of 22 transition metals missed by 0.4 eV per atom on average, and a compound carries its elements' errors in proportion.", "The states at the Fermi level are averaged over about 0.1 eV.", "A label such as Be1 counts that element's sites, in the structure's order.", "The formation energy is relative to bcc V and hcp Be."], "caution": "Some of these results are doubtful; see the notes after them.", "structure": {"cell": {"a": 4.347, "c": 7.099}, "sites": [["V", "4f", "1/3", "2/3", 0.0654], ["Be", "2a", 0, 0, 0], ["Be", "6h", 0.8297, 0.6594, 0.25]], "relaxed_in": "r²SCAN", "before_relaxation": {"source": "a calculated one from the Materials Project", "space_group": "P6_3/mmc", "cell": {"a": 4.362, "c": 7.033}, "sites": [["V", "4f", "1/3", "2/3", 0.0671], ["Be", "2a", 0, 0, 0], ["Be", "6h", 0.8286, 0.6572, 0.25]]}}, "values": {"formation_energy_eV_per_atom": -0.247, "energy_above_hull_meV_per_atom": 0, "cohesive_energy_eV_per_atom": 4.34, "band_gap_eV": 0.0, "states_at_fermi_level_per_eV_per_atom": 0.53, "unenhanced_sommerfeld_coefficient_mJ_per_K2_per_mol_of_atoms": 1.25, "density_g_per_cm3": 3.94, "volume_Å3_per_atom": 9.68, "magnetic_order": "antiferromagnetic", "kind_of_order_is_decided_in_this_method": false, "net_moment_μB_per_formula_unit": 0.0, "dimensions_of_bonding": 3, "is_polar": false, "nearest_neighbours_Å": {"Be–Be": 2.13, "V–Be": 2.54}, "neighbours": {"V": "12 Be (6 at 2.54 and 6 at 2.55 Å) and 4 V (1 at 2.62 and 3 at 2.68 Å)", "Be1": "6 Be at 2.19 Å and 6 V at 2.55 Å [icosahedron]", "Be2": "6 Be (2 at 2.13, 2 at 2.19 and 2 at 2.22 Å) and 6 V (4 at 2.54 and 2 at 2.55 Å) [icosahedron]"}, "lowest_mixture_of_other_formulas": [{"formula": "VBe3", "space_group": "R-3m", "share_of_atoms": 0.889, "formation_energy_eV_per_atom": -0.223, "structure_is_by_analogy": true}, {"formula": "V", "share_of_atoms": 0.111}], "energy_above_that_mixture_meV_per_atom": -49}, "measured": ["Measured: density 3.8 g/cm³ (specific gravity).", "Measured: density 3.8 g/cm³.", "Measured: density 3.834 g/cm³ (X-ray density)."], "notes_on_the_results": {"notes": ["Another structure of this formula, one built by analogy in space group Fd-3m, lies 1 meV per atom above the crystal, which counts as a tie, and has nearly the same volume.", "The relaxed crystal is itself among the listed phases, one from the Materials Project, and the Materials Project or the COD lists a sample in its space group.", "The magnetic order is undecided, since the lowest states are too close to rank with confidence. DFT often gives a metal weak moments that the real one lacks, so this one's may not be real."]}, "run_times": {"relaxation_and_ground_state": ["r²SCAN single point, 8 runs (12 atoms): from 10 s (108 k-points, spin-polarised) to 39 s (486 k-points, spin-polarised, light settings) on 4 vCPUs (AMD EPYC), summing to 2.5 min.", "r²SCAN single point, 8 runs (spin-polarised): from 6 s (12 atoms, 1,008 k-points) to 21 s (24 atoms, 300 k-points, light settings) on 16 vCPUs (AMD EPYC), summing to 98 s.", "r²SCAN relaxation, 4 runs (12 atoms, spin-polarised): from 9 s to 14 s (both of those: 486 k-points, 5 steps) on 16 vCPUs (AMD EPYC), summing to 46 s.", "r²SCAN single point (12 atoms, 486 k-points, spin-polarised, light settings): 2.4 min on 4 vCPUs (AMD EPYC).", "r²SCAN single point with band energies (12 atoms, 1,008 k-points, bands at 254 k-points, spin-polarised): 19 s on 16 vCPUs (AMD EPYC).", "Together these used 63 vCPU-minutes."]}}